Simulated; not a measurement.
{"formula": "LaV3O9", "space_group": "P2_1/m", "property": "a calculation that gave no result", "of": {"calculation": "a search for hops in a learned potential", "settings": {"ion": "O", "by": "interstitial"}}, "method": {"name": "a search for hops in a learned potential, for the crystal as relaxed in r²SCAN", "program": "UPET 0.3.1, and the DFT code"}, "notes": ["The remaining notes are on the crystal's structure and ground state.", "In our tests on thirteen oxides of pentavalent V, the gap in r²SCAN was from 13% narrower than the measured one to 30% wider, and more often wider."], "structure": {"cell": {"a": 4.974, "b": 9.489, "c": 7.44, "beta": 100.25}, "sites": [["La", "2e", 0.0784, 0.25, 0.0009], ["V", "2e", 0.7358, 0.25, 0.3487], ["V", "4f", 0.4441, 0.5725, 0.3011], ["O", "2e", 0.0654, 0.25, 0.3532], ["O", "2e", 0.6141, 0.25, 0.125], ["O", "2e", 0.7165, 0.25, 0.723], ["O", "4f", 0.2227, 0.0089, 0.1442], ["O", "4f", 0.2817, 0.1096, 0.7815], ["O", "4f", 0.3883, 0.5926, 0.5598]], "relaxed_in": "r²SCAN", "starting_structure": "a calculated one from the Materials Project"}, "ground_state": {"method": "r²SCAN", "program": "dft", "energy_above_hull_meV_per_atom": 14, "magnetic_order": "none"}, "notes_on_the_results": {"notes": ["No barrier is given for interstitial O, since the search in the learned potential failed to reach the saddle of a hop that may decide the barrier, and a second search, in PET-OMat, gave no sound path either. So DFT had no sound path to calculate. The search ran in the learned potential PET-MAD, in a supercell of 78 atoms that repeats every 9.5 Å, with the crystal's lattice held. The interstitial and its saddles were then relaxed again in a cell of 312 atoms (17.6 Å), whose energies are given. The potential has no notion of charge. The interstitial can rest in several forms. Form A is at (0.05, 0.15, 0.42), with 1 V at 1.81 Å and 1 O at 1.45 Å. Form B, which is 0.12 eV higher, is at (0.69, 0.16, 0.13), with 1 V at 1.89 Å and 1 O at 1.46 Å. Form C, which is 0.19 eV higher, is at (0.24, 0.55, 0.07), with 1 V at 1.87 Å and 1 O at 1.45 Å. Form D, which is 0.33 eV higher, is at (0.12, 0.59, 0.54), with 1 V at 1.83 Å and 1 O at 1.45 Å. Form E, which is 0.35 eV higher, is at (0.19, 0.13, 0.66), with 1 V at 1.91 Å and 1 O at 1.47 Å. Form F, which is 0.45 eV higher, is at (0.71, 0.03, 0.18), with 1 V at 1.89 Å and 1 O at 1.45 Å. Form H, which is 0.47 eV higher, is at (0.37, 0.01, 0.09), with 1 V at 1.79 Å and 1 O at 1.47 Å. Form G is 0.43 eV higher. Energies are counted from the interstitial's lowest form. The interstitial's lowest hops are one from form A to form A, in which 2 atoms move together, by 1.05 and 1.05 Å, with its saddle at 0.08 eV; one from form B to form B, in which 2 atoms move together, by 0.94 and 0.94 Å, at 0.14 eV; one from form E to form F, in which 2 atoms move together, by 1.33 and 0.98 Å, at 0.48 eV; one from form E to form H, in which 2 atoms move together, by 3.06 and 0.88 Å, at 1.42 eV in the smaller cell; one from form E to form H, in which 2 atoms move together, by 2.14 and 0.98 Å, at 2.40 eV in the smaller cell. A saddle that is given only for the smaller cell couldn't be followed into the larger. Of 80 candidate hops, 8 were followed to a saddle, and 3 of those proved to be several hops in a row. As the potential relaxes them, without DFT, the hops that it followed to a saddle cross the crystal along a at 2.40 eV, which is at best an upper limit. That figure doesn't count as a value. Halfway along, and roughly relaxed by the potential in the smaller cell, 3 hops whose saddles weren't reached lie at 0.60 eV, 0.65 eV and 0.68 eV. The search broke down there, so that is no result. 2 of their bands had their highest images at 32.61 eV and 0.85 eV when given up, which is no result either. The search was then repeated with PET-OMat as the potential. As the potential relaxes them, without DFT, the hops that it followed to a saddle cross the crystal along b at 1.68 eV, which is at best an upper limit. That figure doesn't count as a value. Halfway along, and roughly relaxed by the potential in the smaller cell, 2 hops whose saddles weren't reached lie at 0.45 eV and 0.53 eV. The search broke down there, so that is no result. Their bands had their highest images at 11.73 eV and 8.85 eV when given up, which is no result either. Every barrier, place, length and energy here, but the perfect crystal's, comes from structures that the learned potential relaxed and DFT didn't. Fixed settings of the search for hops, unless a run says otherwise: BFGS relaxes the defect's forms to 0.015 eV/Å or for 150 steps, whichever comes first. Each hop is first relaxed halfway along, in up to 5 of the roomiest ways past the atoms in between. Only hops that may bear on a barrier, and a few more, get a band, by one of those ways. Another way gets one only if its middle lies below that band's top, so a lower way can be missed. A band starts with 5 to 9 images between its ends, and has springs of 1 eV/Å² and the improved tangent. FIRE moves it to 0.3 eV/Å or for 25 steps, and then, with its top image climbing and looser limits for the others, to 0.04 eV/Å or for 80 steps. A band that passes a resting place is split there. A top image that hasn't settled is then moved on its own, by BFGS. A hop is given up if its ends relax to other places, if over 0.12 eV/Å is left on its top image, or if an atom jumps over 2.2 Å between images. In a larger cell BFGS relaxes each form and saddle to 0.01 eV/Å or for 110 steps, with a saddle kept from moving along its band. Any band still running 120 minutes into the search is stopped, and so is any relaxation at 180 minutes. Within one search, any second potential only recalculates the energies, with no atom moved, and its figures aren't given here."]}, "run_times": {"this_calculation": ["The learned potential PET-MAD, relaxations and nudged elastic bands for an interstitial's hops, then single points of the smaller cell in PET-OMat (79 atoms, at least 8 paths, minima and saddles relaxed again with 313 atoms): 2.1 h on 16 vCPUs (AMD EPYC).", "The learned potential PET-OMat, relaxations and nudged elastic bands for an interstitial's hops, then single points of the smaller cell in PET-MAD (79 atoms, at least 16 paths, minima and saddles relaxed again with 313 atoms): 2.1 h on 16 vCPUs (AMD EPYC).", "Together these used 67 vCPU-hours."]}}